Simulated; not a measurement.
{"formula": "Cs2HgSn3S8", "space_group": "P2_12_12_1", "property": "effective masses", "method": {"name": "r²SCAN+rVV10 without spin–orbit coupling or phonons, as the bare bands' conductivity masses, averaged over each edge's carriers at 300 K", "program": "The DFT code and BoltzTraP2 26.3.1", "known_error": "We have no test on bands as narrow as its holes', whose masses depend strongly on the functional, and whose real carriers often hop as small polarons, while in our tests the electrons' masses of 12 semiconductors were 8% off HSE06's."}, "notes": ["A carrier's mass is the harmonic mean over directions.", "The distance to the next band is the least at one k-point, among the states within 0.1 eV of the edge.", "A density-of-states mass gives the effective density of states at 300 K, and can lie under the conductivity mass where a band isn't parabolic.", "The remaining notes are on the crystal's structure and ground state.", "The gap in r²SCAN+rVV10 is typically 20 to 30% too narrow, by our tests."], "structure": {"cell": {"a": 7.676, "b": 12.216, "c": 17.966}, "sites": [["Cs", "4a", 0.2353, 0.1836, 0.1594], ["Cs", "4a", 0.2468, 0.1297, 0.5515], ["Hg", "4a", 0.0262, 0.9956, 0.3488], ["Sn", "4a", 0.0147, 0.4787, 0.653], ["Sn", "4a", 0.2318, 0.4242, 0.9845], ["Sn", "4a", 0.2364, 0.4487, 0.322], ["S", "4a", 0.0059, 0.1013, 0.7385], ["S", "4a", 0.0018, 0.614, 0.5518], ["S", "4a", 0.0246, 0.8815, 0.2283], ["S", "4a", 0.0334, 0.8687, 0.4617], ["S", "4a", 0.2305, 0.8625, 0.8528], ["S", "4a", 0.2316, 0.6282, 0.1594], ["S", "4a", 0.2365, 0.6178, 0.9506], ["S", "4a", 0.2421, 0.6422, 0.3575]], "relaxed_in": "r²SCAN+rVV10", "starting_structure": "a measured one from the Crystallography Open Database"}, "values": {"electron_mass_mₑ": 0.33, "electron_masses_by_direction_mₑ": {"along a": 0.28, "along c": 0.34, "along b": 0.37}, "electron_density_of_states_mass_mₑ": 0.32, "effective_density_of_conduction_states_at_300_K_per_cm3": 4.5e+18, "conduction_bottom_at": "Γ", "distance_to_the_next_conduction_band_eV": 0.37, "hole_mass_mₑ": 6.6, "hole_masses_by_direction_mₑ": {"along b": 5.3, "along c": 6.6, "along a": 8.7}, "hole_density_of_states_mass_mₑ": 5.8, "effective_density_of_valence_states_at_300_K_per_cm3": 3.5e+20, "valence_top_at": "Γ", "distance_to_the_next_valence_band_eV": 0.0}, "ground_state": {"method": "r²SCAN+rVV10", "program": "dft", "energy_above_hull_meV_per_atom": 3, "magnetic_order": "none"}, "run_times": {"this_property": ["r²SCAN+rVV10 single point with band energies, 6 runs (56 atoms, 8 k-points): from 42 s (bands at 12 k-points) to 23 min (bands at 320 k-points) on 16 vCPUs, summing to 49 min.", "BoltzTraP2, band interpolation and Boltzmann transport (56 atoms, 18 bands, 340 irreducible k-points): 5 s on 4 vCPUs (AMD EPYC).", "Together these used 13 vCPU-hours."]}}